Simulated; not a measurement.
{"film": "ZrAl3", "face": "D0₂₃-ZrAl₃(110)", "precursor": "Zr(N(CH3)2)3Cp", "co_reactants": ["Al(CH3CH(CH2)CH3)3"], "abbreviations": {"CH3CH(CH2)CH3": "isobutyl, C4H9", "CpH": "cyclopentadiene, C5H6", "Cp": "cyclopentadienyl, C5H5"}, "about": "A calculated cycle of thermal atomic layer deposition (ALD), in growth on one face of the film itself, so it says nothing of nucleation on another material. Its values are calculated, and use a measurement only where they say so. The precursor and the process may never have been tried, and volatility wasn't calculated. * marks an adsorbed species, (g) a gas and (s) a solid. Formulas show which atoms are joined, and no multiple bonds.", "caveat": "In rev-vdW-DF2's tests of this slab with Cl, CO and an adatom, a finer k-mesh than the energies' moved an energy of adsorption by up to 0.03 eV (1.9%), a wider cell (where the site was the same) by 0.01 eV (0.7%), and more held layers by 0.05 eV (3.6%), where the percentages are of those energies' mean size. The film is taken to be this form of the crystal, though it may grow in another, or be amorphous.", "series": ["Thermal ALD on D0₂₃-ZrAl₃(110) with Al(CH3CH(CH2)CH3)3, in which the metal's precursor changes", "Thermal ALD on D0₂₃-ZrAl₃(110) from Zr(N(CH3)2)3Cp, in which the co-reactant changes", "Thermal ALD from Zr(N(CH3)2)3Cp and Al(CH3CH(CH2)CH3)3, in which the film or its face changes"], "conditions": "Zr(N(CH3)2)3Cp at 10 Pa for 2 s, then Al(CH3CH(CH2)CH3)3 at 100 Pa for 10 s, each followed by 5 s in vacuum.", "method": {"slab": "The slab was cut from the crystal at rev-vdW-DF2's lattice (a = 4.007, c = 17.296 Å), and is 8.6 Å thick, with its lowest 57% of atoms held and Al outermost. In rev-vdW-DF2 it had the lowest surface energy of 26 endings of 5 low-index faces that aren't polar, each in its smallest cell, at chemical potentials midway between those of the film's equilibria with its two neighbouring solids.", "dft": "Plane-wave PAW DFT in our DFT code. Each adsorbed fragment and each step was calculated alone on a slab about 11 to 14 Å wide. Learned potentials proposed poses and paths, and rev-vdW-DF2 gave the structures and the adsorbates' harmonic vibrations. r²SCAN+rVV10, optB88-vdW and RPBE are single points on those. optB88-vdW is close kin to rev-vdW-DF2, so their agreement shows little. RPBE has no dispersion, and can leave a molecule unbound on those structures, which acts as a false barrier to its landing, so its kinetics means little for bulky precursors.", "network": "The steps were listed by rule: the loss of each ligand, the scissions of small fragments, chosen transfers of H and of ligands, and the ways to volatile products. A step outside that list may be faster. A metal complex or silane that any of our cycles doses is taken only in the pose in which it lands, even where a step makes it on the face. Some have a form that is lower by 0.2 to about 2 eV, so such a step can be far too slow. A larger ligand breaks down only by the one or two routes that a rough search with the learned potential PET-MAD found easiest, and takes H in one order. That choice matters: for one Ru precursor, adding other cycles' carbon fragments cut the growth 7 to 600 times, and the precursor's own deposition thousands of times. The co-reactant by itself runs on all this cycle's steps, which depend on the precursor's ligands, so its own deposit, and whether growth counts as self-limited, can differ greatly between cycles on one face.", "rates": "Harmonic transition-state theory, on the adsorbates' own modes less a saddle's lowest, with those under 50 cm⁻¹ raised to that, and ideal gases with their full entropy. There's no tunnelling, and equivalent paths count once. Diffusion and a molecule's landing in its adsorbed state are assumed to have no barrier. An atom joins or leaves a solid, with no barrier, as a bare adatom. On a flat face a lone one usually lies well above the solid, so the last ligand may leave more easily at a real step or island. A metal atom can also do so with one of the face's O, as at a kink, and in a further run with one halogen. Either can give etching, which may or may not be real. Where DFT's layers of a compound film's own elements, or of Al or Zn, gather into islands, atoms also pass straight between those and the solids, which can speed etching as well as growth, though a step's values are a lone adatom's. Other atoms first have to leave theirs.", "simulation": "Our own mean-field rate equations, with 15 sites a nm² and nothing fitted to measurements, ran from the clean face for up to 100 cycles. Residues can go on building up for thousands, so even a growth that isn't marked as still changing may later fall, or stop. By-products never return, one with a metal, Si or B but no C or H leaves no faster than its vapour pressure in that functional allows (where it isn't also a reactant, and the calculated solids and 100 Pa of O2 can make it up; RPBE's is often many powers of ten above the others', and can give false etching), and the face keeps its structure. In a cycle, residues stay on top and block the face, and a solid that their chemical potentials favour is only noted. The precursor was also run by itself, on the steps that all its cycles on this face share, and once more with its metal's carbides, nitrides, oxides and phosphides free to grow and one atomic layer of the film within reach. Any carbon of its own can also become graphite, with no barrier, in a third such run, and in no other. In those three its own O, and its N except on a nitride, are crowded as its other fragments are. No other solid has a surface of its own, so the model can miss the growth of an oxide that ends a real window. The cycles ended sooner only where they repeated exactly, or were very slow to integrate. Any others are marked as still changing if their deposit varied by over 5% plus 0.005 atoms a nm² in the last 30, unless they swing. A swing's mean can depend on the time steps. The metal and each calculated compound of the film's two elements can grow, with no barrier to nucleation or to mixing, though a bare metal atom reaches a compound only through its pure solid, and one atomic layer of the earlier film can react in each cycle, or in the whole of a reactant's run by itself. Many windows rest on that depth. Bare foreign adatoms that are under 1e-20 a site name no solid, unless the face also holds islands of them, or bare carbon chains.", "crowding": "A fragment's binding weakens as in DFT's layers of it, or of one with the same two or more atoms other than H, and steeply beyond the densest, which a small cell can make too sharp for a large ligand. Any other, and NH3, is raised by the layer's spreading pressure times its van der Waals footprint, and if it's volatile by at most its binding. Any attraction in DFT's layers is left out, unless single atoms gather into islands. A gas with a calculated vapour pressure counts as volatile above 1e-4 Pa, a sharp switch that can itself start or stop the growth. Only this cycle's own layers lend their curves, so another cycle on this face may crowd the same fragment differently. A molecule that may lie on top of the layer takes almost no room, so one that evaporates slowly can pile up past a layer. A metal complex's saddle is raised as its reactants are, and any other by the mean of its two sides. There are no hydrogen bonds between unlike species, so NH3 and H2O are hindered too much. In 5678 of our rev-vdW-DF2 calculations of a fragment or a saddle in a layer of another, made after this rule was chosen, the mean rise was 0.52 eV, and 0.80 eV by this rule, whose mean error was 0.50 eV (77% of the rises' mean size). 40% of those layers were of O, CO, Cl or F, and 75% on pure metals. A full layer can jam, since a step's products need their whole size in it, which can give a false lack of growth. Growth can be very sensitive to those sizes: making one residue 7% smaller cut one cycle's a hundredfold, and giving fragments that differ only in H their own sizes, in place of one, moved some onsets by over 200 K, in several functionals alike. The model also assumes that H crowds only H, that bare metal atoms crowd only each other, that a co-reactant's own O, N, halogen, Si, B, Al or Zn species crowd only each other (but for O beside a halide or oxide precursor), and that all the rest crowd each other. In DFT's layers those groups do crowd each other. The assumption stands in for a real layer's defects and for reactions on top of it, so the groups' amounts can add up to more than a real face holds. One further run has a single group. Where a layer was calculated in two cells, and its lone fragment binds more strongly in the wider one than in the narrower, that gain is left out, as is any smaller repulsion."}, "checks_against_measurements": ["This model missed our pass mark against published processes (70% of each outcome right, and temperatures within 50 K, better than guessing their median and 75% in order). So did an earlier version, whose cases guided its changes. It ran at its own doses, on flat faces, and is fitted to no case, but wasn't built blind to any. Growth counted, self-limited or not, at any temperature that the paper tried, unless one foreign solid stayed favoured. The figures are rev-vdW-DF2's. Its new cases are too few for a pass. Of 6 processes that grew the metal, it grew it in 3, but all of those are just old cases with one more dose. In 6 that grew an oxide or a nitride, it grew no metal, but nothing else either. For 7 precursors, its temperatures of decomposition were a mean 219 K from the published ones (42% of the absolute temperature; +162 K with its sign), or 120 K (23%; +40 K) if their carbon can become graphite, against 85 K for guessing their median. Many of the published ones are only upper bounds, and one is disputed. On the old cases, which are no test of the changes, it grew the metal in 19 of the 24 that did (RPBE in 4, and rev-vdW-DF2 in 2 if every adsorbate crowds every other), and wrongly in 3 of the 11 that didn't. It was off by 78 K (16%; +58 K) in 18 lowest reported temperatures of growth, against 47 K for guessing, and by 267 K (50%; +255 K) in 8 of decomposition, or 126 K (24%; +37 K) with graphite, against 86 K. Temperatures outside 50 to 650 °C count as those ends, and without graphite 9 of the 15 precursors didn't decompose below 650 °C. Most of the processes that grew the metal burn the ligands of Ru, Rh or Ir, and none confirms the model's growth from a chloride, or of a silicide or an aluminide.", "The model also missed our pass mark on published processes for Co, Cu, Ni, Pt, W and four nitrides, with no silicide or aluminide among them. They were listed beforehand, but the model was then changed after runs on closely related cycles, and a few weren't calculated. In rev-vdW-DF2 it grew the metal in 13 of 15 that did (7 if every adsorbate crowds every other, and 4 in RPBE), though two of those were only a Cu precursor's own decomposition. The count stayed at 13 until more of nitrogen's steps were added, which made it 14, but that came after these results had been seen, so the gain is no test. It grew the metal in just 2 of 12 more that had been set aside as poorer tests. It grew a conducting nitride in 2 of 10 that did, and only from 450 °C. Of 28 that gave an oxide, another nitride or nothing, it wrongly grew the conductor in 11 (4 with that crowding), and nothing in 14. With O₂ or O₃ as the only co-reactant, all 12 processes of Co, Cu, Ni and W really gave oxides, but it gave the metal in 7. It was off by a mean 122 K (23% of the absolute temperature; +89 K with its sign) in 11 lowest reported temperatures of growth, most of all on the nitrides, against 79 K for guessing their median. In 11 temperatures of decomposition, many only bounds and none on Cu or Ni, it was off by 264 K (51%; +264 K), or 135 K (26%; +84 K) with graphite, against 66 K. Those figures count as 650 °C the 2 that didn't grow below that, and the 7 that didn't decompose (1 with graphite).", "Against the tabulated enthalpies of 26 whole reactions of 12 precursors (halides, carbonyls and RuO₄), for each molecule of precursor, the mean absolute error was 1.57 eV (47% of the mean size) in rev-vdW-DF2, 1.59 (47%) in r²SCAN+rVV10, 1.94 (57%) in optB88-vdW and 1.76 (52%) in RPBE. Every one was too far uphill in every method, so the methods' spread doesn't show this error. VASP repeated three of them in all but RPBE, and was a further 0.05 to 0.36 eV uphill (2% to 13% of the error). In rev-vdW-DF2, 93 differences between them of over 0.3 eV (5.1 on average) were 15% off, and 95% had the right sign. So rev-vdW-DF2 missed our pass mark (0.5 eV and 15%). For 3 that burn two precursors' ligands, the mean absolute error was 5.53 eV (8.9% of the mean size) in rev-vdW-DF2, 4.46 (7.1%) in r²SCAN+rVV10, 5.67 (9.1%) in optB88-vdW and 4.88 (7.8%) in RPBE. So rev-vdW-DF2 missed our pass mark (the same).", "Against 15 barriers of small molecules on Ru, Rh, Ir and NiAl, derived from measurements (three are those of functionals that match molecular beams, one of them RPBE), the mean absolute error was 0.41 eV (46% of the mean size) in rev-vdW-DF2, 0.50 (55%) in r²SCAN+rVV10, 0.35 (39%) in optB88-vdW and 0.16 (18%) in RPBE. On average rev-vdW-DF2 put the 7 from the gas 0.56 eV (77%) too low, the 5 splittings on the surface 0.29 eV (31%) too low and the 3 recombinations 0.28 eV (22%) too high. In rev-vdW-DF2, 29 differences between them of over 0.2 eV (0.87 on average) were 58% off, and 86% had the right sign. So rev-vdW-DF2 missed our pass mark (0.2 eV and 25%, with differences under 50% off and 85% right in sign). RPBE met it. Trends between faces are barely tested. No measured case had a halogen, a precursor or a large ligand, or was on Mo or a silicide.", "Against 9 binding energies of H, O and small molecules on Ru, Rh and Ir, derived from measurements, the mean absolute error was 0.33 eV (29% of the mean size) in rev-vdW-DF2, 0.49 (43%) in r²SCAN+rVV10, 0.33 (29%) in optB88-vdW and 0.29 (25%) in RPBE. In rev-vdW-DF2, all of them were too strong. RPBE's error is mostly that of NH₃ and two alkanes, which it binds too weakly or not at all. In rev-vdW-DF2, 7 differences between them of over 0.2 eV (0.61 on average) were 25% off, and 100% had the right sign. So rev-vdW-DF2 missed our pass mark (0.2 eV and 25%, with differences under 50% off and 85% right in sign). Trends between faces are barely tested. No measured case had a halogen, a precursor or a large ligand, or was on Mo or a compound."], "this_network": {"fragments": 93, "steps": {"with a saddle": 130, "with no saddle on their lowest proposed path": 7, "with an estimated top": 2}, "layers": 17}, "how_steps_are_given": "Each functional's list is the reaction energy and the barrier (electronic, in eV), and log10 of the rate constant per second at 200, 300 and 400 °C. All are for the bare face, and count from reactants that lie apart, so crowding changes them. A rate is the constant times each reactant's coverage, and a landing's is for one site at its dose's pressure. The bonds and the prefactor are rev-vdW-DF2's, and the prefactor goes with the electronic barrier at 300 °C. The lists of fastest steps rank only scissions, chosen transfers and desorption, and not additions or most other reverse steps, which may be faster.", "cycle": {"simulation": "rev-vdW-DF2's at 400 °C", "outcome": "the cycles deposit an excess of the co-reactant's metal, with solid Al4C3 favoured; the co-reactant by itself, from the clean face, goes on depositing its own metal", "route": "A closed route for one unit of film, which doesn't run at any useful rate. It's pieced together from the commonest steps in any of that simulation's cycles, with a preference for taking up a co-reactant and for ordinary by-products.", "net": {"reaction": "3 Al(CH3CH(CH2)CH3)3(g) + Zr(N(CH3)2)3Cp(g) → ZrAl3(s) + 7/6 CH3CH(CH3)CH3(g) + 47/6 CH3C(CH2)CH3(g) + 3 CH3NCH2(g) + 5/3 CH3CCH(g) + 4 H2(g)", "electronic energy, and free energy at 200, 300 and 400 °C with each gas at 1 bar, in eV": {"rev-vdW-DF2": [10.85, -0.47, -2.52, -4.56], "r²SCAN+rVV10": [11.96, 0.64, -1.41, -3.45], "optB88-vdW": [11.38, 0.06, -1.98, -4.03], "RPBE": [7.51, -3.81, -5.85, -7.9]}, "agreement": "The functionals agree on the sign at 300 °C, where they differ by up to 4.44 eV, or 151% of its mean size."}, "doses": [{"dose": "Zr(N(CH3)2)3Cp", "sum": "Zr(N(CH3)2)3Cp(g) + 3 Al* → ZrAl3(s) + 3 CH3NCH2(g) + 5/3 CCC* + 4 H2(g)", "steps": [{"step": "Zr(N(CH3)2)3Cp(g) → Zr(N(CH3)2)3(Cp)*", "rev-vdW-DF2": [-1.64, 0.0, 3.7, 3.6, 3.6], "r²SCAN+rVV10": [-1.84, 0.0, 3.7, 3.6, 3.6], "optB88-vdW": [-1.74, 0.0, 3.7, 3.6, 3.6], "RPBE": [0.44, 0.44, -10.4, -9.4, -8.6]}, {"step": "Zr(N(CH3)2)3(Cp)* → Zr(N(CH3)2)2(Cp)* + N(CH3)2*", "rev-vdW-DF2": [-2.13, 0.16, 9.8, 10.1, 10.3], "r²SCAN+rVV10": [-2.2, 0.2, 9.3, 9.8, 10.0], "optB88-vdW": [-2.02, 0.19, 9.5, 9.9, 10.1], "RPBE": [-1.95, 0.51, 6.1, 7.1, 7.8], "bonds_at_the_saddle": "Zr–N 2.94 Å", "log10_prefactor": 11.5}, {"step": "Zr(N(CH3)2)2(Cp)* → Zr(N(CH3)2)(Cp)* + N(CH3)2*", "rev-vdW-DF2": [-0.78, 0.81, 5.6, 7.0, 8.1], "r²SCAN+rVV10": [-0.81, 0.94, 4.2, 5.9, 7.1], "optB88-vdW": [-0.74, 0.8, 5.7, 7.2, 8.2], "RPBE": [-1.02, 0.66, 7.1, 8.3, 9.1], "bonds_at_the_saddle": "Zr–N 3.86 Å", "log10_prefactor": 14.2}, {"step": "Zr(N(CH3)2)(Cp)* → Zr(Cp)* + N(CH3)2*", "rev-vdW-DF2": [-0.37, 1.02, 2.5, 4.4, 5.7], "r²SCAN+rVV10": [-0.36, 1.15, 1.1, 3.2, 4.7], "optB88-vdW": [-0.36, 0.99, 2.9, 4.6, 5.9], "RPBE": [-0.59, 0.81, 4.7, 6.2, 7.2], "bonds_at_the_saddle": "Zr–N 3.70 Å", "log10_prefactor": 13.3}, {"step": "Zr(Cp)* → Zr(cyclo[CCHCHCHCH])* + H*", "rev-vdW-DF2": [0.56, 1.76, -4.6, -1.7, 0.4], "r²SCAN+rVV10": [0.59, 1.84, -5.6, -2.5, -0.3], "optB88-vdW": [0.58, 1.83, -5.4, -2.3, -0.1], "RPBE": [0.76, 1.98, -7.0, -3.6, -1.2], "bonds_at_the_saddle": "C–H 1.61 Å", "log10_prefactor": 13.8}, {"step": "Zr(cyclo[CCHCHCHCH])* → Zr* + cyclo[CCHCHCHCH]*", "rev-vdW-DF2": [1.69, 2.29, -10.9, -6.7, -3.7], "r²SCAN+rVV10": [1.77, 2.48, -12.9, -8.3, -5.1], "optB88-vdW": [1.63, 2.25, -10.5, -6.3, -3.4], "RPBE": [1.57, 2.3, -10.9, -6.7, -3.8], "bonds_at_the_saddle": "Zr–C 3.70 Å", "log10_prefactor": 13.5}, {"step": "cyclo[CCHCHCHCH]* → cyclo[CCCHCHCH]* + H*", "rev-vdW-DF2": [-0.02, 0.97, 3.9, 5.4, 6.5], "r²SCAN+rVV10": [-0.03, 0.94, 4.2, 5.6, 6.7], "optB88-vdW": [0.04, 1.06, 2.9, 4.6, 5.8], "RPBE": [0.32, 1.26, 0.8, 2.8, 4.3], "bonds_at_the_saddle": "C–H 1.59 Å", "log10_prefactor": 14.0}, {"step": "cyclo[CCCHCHCH]* → CCHCHCHC*", "rev-vdW-DF2": [0.64, 0.98, 3.2, 5.0, 6.3], "r²SCAN+rVV10": [0.59, 1.03, 2.6, 4.5, 5.9], "optB88-vdW": [0.51, 0.91, 3.9, 5.6, 6.8], "RPBE": [0.65, 0.95, 3.5, 5.3, 6.5], "bonds_at_the_saddle": "C–C 2.25 Å", "log10_prefactor": 13.6}, {"step": "CCHCHCHC* → CCHCHCC* + H*", "rev-vdW-DF2": [0.2, 1.01, 3.7, 5.4, 6.5], "r²SCAN+rVV10": [0.18, 1.13, 2.4, 4.3, 5.6], "optB88-vdW": [0.2, 1.05, 3.3, 5.0, 6.2], "RPBE": [0.32, 1.18, 1.9, 3.8, 5.2], "bonds_at_the_saddle": "C–H 1.52 Å", "log10_prefactor": 14.2}, {"step": "CCHCHCC* → CHCHC* + C2*", "rev-vdW-DF2": [0.45, 1.45, -2.4, 0.2, 2.0], "r²SCAN+rVV10": [0.57, 1.63, -4.2, -1.3, 0.7], "optB88-vdW": [0.47, 1.5, -3.0, -0.3, 1.6], "RPBE": [0.48, 1.58, -3.7, -0.9, 1.1], "bonds_at_the_saddle": "C–C 2.10 Å", "log10_prefactor": 13.0}, {"step": "N(CH3)2* → CH3NCH2* + H*", "times": "3", "rev-vdW-DF2": [0.98, 1.55, -1.7, 1.0, 2.8], "r²SCAN+rVV10": [1.07, 1.67, -3.0, -0.1, 1.9], "optB88-vdW": [0.95, 1.49, -1.1, 1.4, 3.3], "RPBE": [1.18, 1.46, -0.7, 1.8, 3.5], "bonds_at_the_saddle": "C–H 2.05 Å", "log10_prefactor": 14.6}, {"step": "CH3NCH2* → CH3NCH2(g)", "times": "3", "rev-vdW-DF2": [1.59, 1.59, 1.7, 4.6, 6.5], "r²SCAN+rVV10": [1.68, 1.68, 0.8, 3.8, 5.9], "optB88-vdW": [1.64, 1.64, 1.2, 4.1, 6.2], "RPBE": [0.67, 0.67, 11.6, 12.7, 13.1], "log10_prefactor": 18.6}, {"step": "CHCHC* → CHC* + CH*", "rev-vdW-DF2": [0.54, 1.36, -0.5, 1.9, 3.6], "r²SCAN+rVV10": [0.48, 1.34, -0.3, 2.0, 3.7], "optB88-vdW": [0.48, 1.32, -0.2, 2.2, 3.9], "RPBE": [0.64, 1.45, -1.5, 1.1, 2.9], "bonds_at_the_saddle": "C–C 2.09 Å", "log10_prefactor": 13.8}, {"step": "CHC* → C2* + H*", "rev-vdW-DF2": [0.36, 0.9, 5.0, 6.5, 7.5], "r²SCAN+rVV10": [0.37, 0.98, 4.1, 5.8, 6.9], "optB88-vdW": [0.32, 0.86, 5.4, 6.8, 7.8], "RPBE": [0.36, 0.92, 4.8, 6.3, 7.4], "bonds_at_the_saddle": "C–H 1.86 Å", "log10_prefactor": 14.4}, {"step": "C2* → 2 C*", "times": "1/3", "rev-vdW-DF2": [0.29, 1.58, -3.4, -0.6, 1.4], "r²SCAN+rVV10": [0.22, 1.71, -4.9, -1.8, 0.4], "optB88-vdW": [0.17, 1.54, -3.0, -0.2, 1.7], "RPBE": [0.49, 1.7, -4.8, -1.7, 0.5], "bonds_at_the_saddle": "C–C 2.37 Å", "log10_prefactor": 13.3}, {"step": "C2* + CH* → CHCC*", "rev-vdW-DF2": [-0.52, 0.98, 1.7, 3.6, 4.9], "r²SCAN+rVV10": [-0.45, 1.15, -0.1, 2.1, 3.6], "optB88-vdW": [-0.46, 1.05, 1.0, 3.0, 4.4], "RPBE": [-0.62, 1.08, 0.7, 2.8, 4.2], "bonds_at_the_saddle": "C–C 1.95 Å", "log10_prefactor": 12.2}, {"step": "CHCC* → CCC* + H*", "rev-vdW-DF2": [-0.24, 1.09, 2.8, 4.6, 5.9], "r²SCAN+rVV10": [-0.3, 1.13, 2.3, 4.2, 5.6], "optB88-vdW": [-0.27, 1.08, 2.8, 4.6, 5.9], "RPBE": [-0.13, 1.21, 1.5, 3.5, 5.0], "bonds_at_the_saddle": "C–H 1.70 Å", "log10_prefactor": 14.2}, {"step": "C2* + C* → CCC*", "times": "2/3", "rev-vdW-DF2": [-1.42, 0.76, 4.6, 6.0, 7.0], "r²SCAN+rVV10": [-1.54, 0.88, 3.4, 5.0, 6.1], "optB88-vdW": [-1.35, 0.77, 4.5, 5.9, 6.9], "RPBE": [-1.5, 0.77, 4.5, 5.9, 6.9], "bonds_at_the_saddle": "C–C 2.01 Å", "log10_prefactor": 12.7}, {"step": "2 H* → H2*", "times": "4", "note": "Its top is the highest of several saddles.", "rev-vdW-DF2": [0.5, 1.0, 2.9, 4.7, 6.0], "r²SCAN+rVV10": [0.6, 1.1, 1.8, 3.8, 5.2], "optB88-vdW": [0.48, 1.07, 2.1, 4.1, 5.5], "RPBE": [0.38, 1.03, 2.6, 4.5, 5.8], "bonds_at_the_saddle": "H–H 1.08 Å", "log10_prefactor": 13.5}, {"step": "H2* → H2(g)", "times": "4", "rev-vdW-DF2": [0.06, 0.06, 11.4, 11.4, 11.3], "r²SCAN+rVV10": [0.05, 0.05, 11.5, 11.4, 11.4], "optB88-vdW": [0.07, 0.07, 11.3, 11.3, 11.2], "RPBE": [-0.01, 0.0, 12.1, 11.9, 11.8], "log10_prefactor": 11.9}, {"step": "Zr* → Zr(s)", "reaction_energy_eV": {"rev-vdW-DF2": -0.55, "r²SCAN+rVV10": -0.43, "optB88-vdW": -0.56, "RPBE": -0.34}}, {"step": "2/3 Zr(s) + Al* → 1/3 Zr2Al3(s)", "times": "3/2", "reaction_energy_eV": {"rev-vdW-DF2": -0.89, "r²SCAN+rVV10": -1.02, "optB88-vdW": -0.87, "RPBE": -0.86}}, {"step": "1/3 Zr2Al3(s) + Al* → 2/3 ZrAl3(s)", "times": "3/2", "reaction_energy_eV": {"rev-vdW-DF2": -0.47, "r²SCAN+rVV10": -0.51, "optB88-vdW": -0.44, "RPBE": -0.42}}]}, {"dose": "Al(CH3CH(CH2)CH3)3", "sum": "3 Al(CH3CH(CH2)CH3)3(g) + 5/3 CCC* → 3 Al* + 7/6 CH3CH(CH3)CH3(g) + 47/6 CH3C(CH2)CH3(g) + 5/3 CH3CCH(g)", "steps": [{"step": "Al(CH3CH(CH2)CH3)3(g) → Al(CH3CH(CH2)CH3)* + 2 CH3CH(CH2)CH3*", "times": "3", "note": "No minimum was found for Al(CH3CH(CH2)CH3)3*, whose pieces stand for it.", "rev-vdW-DF2": [-1.81, 0.0, 4.8, 4.7, 4.7], "r²SCAN+rVV10": [-1.8, 0.0, 4.8, 4.7, 4.7], "optB88-vdW": [-1.82, 0.0, 4.8, 4.7, 4.7], "RPBE": [-0.52, 0.0, 4.8, 4.7, 4.2]}, {"step": "Al(CH3CH(CH2)CH3)* → Al* + CH3CH(CH2)CH3*", "times": "3", "rev-vdW-DF2": [0.05, 0.84, 3.9, 5.4, 6.5], "r²SCAN+rVV10": [0.07, 0.84, 3.9, 5.4, 6.5], "optB88-vdW": [0.05, 0.87, 3.5, 5.1, 6.2], "RPBE": [0.09, 0.85, 3.8, 5.3, 6.4], "bonds_at_the_saddle": "Al–C 2.17 Å", "log10_prefactor": 12.8}, {"step": "CH3CH(CH2)CH3* → CH3C(CH2)CH3* + H*", "times": "47/6", "rev-vdW-DF2": [0.12, 0.92, 4.3, 5.8, 6.8], "r²SCAN+rVV10": [0.18, 0.95, 4.0, 5.5, 6.6], "optB88-vdW": [0.1, 0.98, 3.6, 5.2, 6.3], "RPBE": [0.35, 1.18, 1.6, 3.5, 4.9], "bonds_at_the_saddle": "C–H 1.64 Å", "log10_prefactor": 13.8}, {"step": "CH3CH(CH2)CH3* + H* → CH3CH(CH3)CH3*", "times": "7/6", "rev-vdW-DF2": [-0.19, 1.22, -0.1, 2.2, 3.9], "r²SCAN+rVV10": [-0.19, 1.24, -0.3, 2.0, 3.7], "optB88-vdW": [-0.19, 1.27, -0.7, 1.7, 3.4], "RPBE": [-0.38, 1.18, 0.4, 2.6, 4.2], "bonds_at_the_saddle": "C–H 1.61 Å", "log10_prefactor": 12.9}, {"step": "CH3CH(CH3)CH3* → CH3CH(CH3)CH3(g)", "times": "7/6", "rev-vdW-DF2": [0.36, 0.36, 11.7, 12.2, 12.5], "r²SCAN+rVV10": [0.34, 0.34, 11.9, 12.3, 12.6], "optB88-vdW": [0.43, 0.43, 10.9, 11.5, 11.9], "RPBE": [-0.14, 0.0, 13.0, 13.1, 13.1], "log10_prefactor": 15.3}, {"step": "CH3C(CH2)CH3* → CH3C(CH2)CH3(g)", "times": "47/6", "rev-vdW-DF2": [0.89, 0.89, 8.5, 10.0, 11.1], "r²SCAN+rVV10": [0.87, 0.87, 8.6, 10.1, 11.2], "optB88-vdW": [0.96, 0.96, 7.7, 9.4, 10.6], "RPBE": [0.07, 0.07, 13.0, 13.1, 13.1], "log10_prefactor": 17.8}, {"step": "CCC* + H* → CHCC*", "times": "5/3", "rev-vdW-DF2": [0.24, 1.32, -0.6, 1.9, 3.6], "r²SCAN+rVV10": [0.3, 1.43, -1.7, 0.9, 2.8], "optB88-vdW": [0.27, 1.35, -0.9, 1.6, 3.4], "RPBE": [0.13, 1.33, -0.7, 1.8, 3.5], "bonds_at_the_saddle": "C–H 1.70 Å", "log10_prefactor": 13.5}, {"step": "CHCC* + H* → CH2CC*", "times": "5/3", "rev-vdW-DF2": [-0.05, 1.24, 0.5, 2.8, 4.4], "r²SCAN+rVV10": [-0.01, 1.29, -0.1, 2.3, 3.9], "optB88-vdW": [-0.01, 1.3, -0.2, 2.2, 3.8], "RPBE": [-0.11, 1.21, 0.7, 3.0, 4.5], "bonds_at_the_saddle": "C–H 1.65 Å", "log10_prefactor": 13.6}, {"step": "CH2CC* + H* → CH3CC*", "times": "5/3", "rev-vdW-DF2": [-0.1, 0.99, 2.3, 4.1, 5.4], "r²SCAN+rVV10": [-0.08, 1.05, 1.6, 3.6, 5.0], "optB88-vdW": [-0.12, 1.03, 1.8, 3.8, 5.1], "RPBE": [-0.12, 1.01, 2.1, 4.0, 5.3], "bonds_at_the_saddle": "C–H 1.64 Å", "log10_prefactor": 12.9}, {"step": "CH3CC* + H* → CH3CCH*", "times": "5/3", "rev-vdW-DF2": [-0.77, 0.96, 3.0, 4.8, 6.0], "r²SCAN+rVV10": [-0.97, 0.97, 2.9, 4.7, 6.0], "optB88-vdW": [-0.72, 1.0, 2.7, 4.5, 5.8], "RPBE": [-0.81, 0.92, 3.5, 5.2, 6.4], "bonds_at_the_saddle": "C–H 1.58 Å", "log10_prefactor": 13.2}, {"step": "CH3CCH* → CH3CCH(g)", "times": "5/3", "rev-vdW-DF2": [2.37, 2.37, -7.3, -3.0, 0.0], "r²SCAN+rVV10": [2.59, 2.59, -9.7, -5.0, -1.7], "optB88-vdW": [2.33, 2.33, -6.9, -2.7, 0.3], "RPBE": [1.5, 1.5, 2.0, 4.6, 6.5], "log10_prefactor": 17.8}]}]}, "competing_reactions": {"fastest_steps_of_each_reactant_and_ligand": {"Zr(N(CH3)2)3(Cp)*": [{"step": "Zr(N(CH3)2)3(Cp)* → Zr(N(CH3)2)2(Cp)* + N(CH3)2*", "values": "as above"}, {"step": "Zr(N(CH3)2)3(Cp)* → Zr(N(CH3)2)3Cp(g)", "rev-vdW-DF2": [1.64, 1.64, 5.0, 7.8, 9.8], "r²SCAN+rVV10": [1.84, 1.84, 2.9, 6.1, 8.3], "optB88-vdW": [1.74, 1.74, 4.0, 7.0, 9.0], "RPBE": [-0.44, 0.0, 13.0, 13.1, 13.1], "log10_prefactor": 22.2}, {"step": "Zr(N(CH3)2)3(Cp)* → Zr(CH3NCH2)(N(CH3)2)2(Cp)* + H*", "rev-vdW-DF2": [-0.61, 0.68, 5.8, 6.9, 7.6], "r²SCAN+rVV10": [-0.64, 0.76, 4.9, 6.1, 6.9], "optB88-vdW": [-0.6, 0.73, 5.3, 6.4, 7.2], "RPBE": [-0.22, 1.06, 1.8, 3.5, 4.7], "bonds_at_the_saddle": "C–H 1.54 Å", "log10_prefactor": 12.8}], "N(CH3)2*": [{"step": "N(CH3)2* → CH3NCH2* + H*", "values": "as above"}, {"step": "N(CH3)2* → CH3N* + CH3*", "rev-vdW-DF2": [-0.1, 2.13, -7.3, -3.5, -0.8], "r²SCAN+rVV10": [-0.07, 2.31, -9.1, -5.0, -2.1], "optB88-vdW": [-0.21, 2.08, -6.7, -3.0, -0.4], "RPBE": [-0.07, 2.15, -7.4, -3.6, -0.9], "bonds_at_the_saddle": "N–C 2.25 Å", "log10_prefactor": 15.3}], "(Cp)*": [{"step": "(Cp)* → cyclo[CCHCHCHCH]* + H*", "rev-vdW-DF2": [0.28, 1.22, 1.5, 3.5, 4.9], "r²SCAN+rVV10": [0.3, 1.29, 0.8, 2.9, 4.4], "optB88-vdW": [0.25, 1.32, 0.5, 2.7, 4.2], "RPBE": [0.3, 1.41, -0.5, 1.8, 3.4], "bonds_at_the_saddle": "C–H 1.67 Å", "log10_prefactor": 14.2}], "CH3CH(CH2)CH3*": [{"step": "CH3CH(CH2)CH3* → CH3C(CH2)CH3* + H*", "values": "as above"}]}, "the_precursor_alone": {"about": "One dose and purge of the precursor on the clean face at 400 °C, in rev-vdW-DF2's simulation.", "gases_given_off_less_taken_up_per_nm2": {"H2(g)": 6.7, "Zr(N(CH3)2)3Cp(g)": -0.93, "CH3NCH2(g)": 0.49, "C2H2(g)": 0.021, "HCN(g)": 0.014}, "left_on_each_nm2": {"N*": 2.3, "C*": 0.79, "Zr(cyclo[CCHCHCHCH])*": 0.6, "C2*": 0.42, "Zr(Cp)*": 0.33, "CCHCHCC*": 0.29}, "one_of_its_routes": "Zr(N(CH3)2)3Cp(g) → Zr(Cp)* + 3 CH3NCH2(g) + 3/2 H2(g)", "steps": [{"step": "Zr(N(CH3)2)3Cp(g) → Zr(N(CH3)2)3(Cp)*", "values": "as above"}, {"step": "Zr(N(CH3)2)3(Cp)* → Zr(N(CH3)2)2(Cp)* + N(CH3)2*", "values": "as above"}, {"step": "Zr(N(CH3)2)2(Cp)* → Zr(N(CH3)2)(Cp)* + N(CH3)2*", "values": "as above"}, {"step": "Zr(N(CH3)2)(Cp)* → Zr(Cp)* + N(CH3)2*", "values": "as above"}, {"step": "N(CH3)2* → CH3NCH2* + H*", "times": "3", "values": "as above"}, {"step": "CH3NCH2* → CH3NCH2(g)", "times": "3", "values": "as above"}, {"step": "2 H* → H2*", "times": "3/2", "values": "as above"}, {"step": "H2* → H2(g)", "times": "3/2", "values": "as above"}]}, "by_thermodynamics": {"about": "Each reactant's most favourable overall reaction by itself or with the film, whatever its rate, among the calculated solids and this network's gases, by rev-vdW-DF2's free energy at 300 °C.", "Zr(N(CH3)2)3Cp": {"reaction": "49/13 ZrAl3(s) + Zr(N(CH3)2)3Cp(g) → 27/13 Al4C3(s) + 3 AlN(s) + 62/13 ZrC(s) + 23/2 H2(g)", "electronic energy, and free energy at 200, 300 and 400 °C with each gas at 1 bar, in eV": {"rev-vdW-DF2": [-9.28, -16.95, -17.99, -19.06], "r²SCAN+rVV10": [-9.88, -17.55, -18.59, -19.66], "optB88-vdW": [-11.22, -18.89, -19.93, -21.0], "RPBE": [-4.07, -11.74, -12.77, -13.85]}, "agreement": "The functionals agree on the sign at 300 °C, where they differ by up to 7.16 eV, or 41% of its mean size."}, "Al(CH3CH(CH2)CH3)3": {"reaction": "45/13 ZrAl3(s) + Al(CH3CH(CH2)CH3)3(g) → 37/13 Al4C3(s) + 45/13 ZrC(s) + 27/2 H2(g)", "electronic energy, and free energy at 200, 300 and 400 °C with each gas at 1 bar, in eV": {"rev-vdW-DF2": [0.77, -8.76, -10.1, -11.49], "r²SCAN+rVV10": [0.85, -8.68, -10.02, -11.41], "optB88-vdW": [-0.81, -10.34, -11.68, -13.07], "RPBE": [4.98, -4.55, -5.89, -7.28]}, "agreement": "The functionals agree on the sign at 300 °C, where they differ by up to 5.79 eV, or 61% of its mean size."}}, "decomposition_in_the_gas": {"method": "Single points in Gaussian bases in our DFT code, on PBE0-D3(BJ) structures, for the single steps that a search with the learned potential OrbMol-v2 found likeliest. Saddles have transition-state theory's rates, and bonds that break without one a ceiling, from rejoining at every collision. The rates are for 10 Pa of the vapour in 100 Pa of N2, and are forward ones alone, so less is lost where the products rejoin. Surfaces, chains and routes of several steps aren't counted, and can be far faster. Against 5 measured rates of silanes' and aluminium alkyls' eliminations at high pressure, the rates were off by a mean factor of 18.1 in ωB97M-V, 19.8 in PBE0-D3(BJ) and 86.0 in r²SCAN-D4. As free-energy barriers, in ωB97M-V, 8 differences between them of over 0.2 eV (0.68 on average) were 29% off, and 100% had the right sign. So ωB97M-V missed our pass mark (tenfold, with differences under 50% off and 85% right in sign). No transition metal's rate was checked, nor the slowing at low pressure. These rates aren't in the simulation.", "Zr(N(CH3)2)3Cp": {"fastest_at_400_°C": "Zr(N(CH3)2)3Cp → Zr(CH3NCH2)(N(CH3)2)Cp + HN(CH3)2", "log10 of the calculated channels' forward rate per second at 200, 300 and 400 °C": {"ωB97M-V": [-3.5, 0.3, 2.1], "PBE0-D3(BJ)": [-3.2, 0.6, 3.2], "r²SCAN-D4": [-3.8, 0.2, 3.0], "ωB97M(2)": [-3.7, 0.2, 2.3]}}, "Al(CH3CH(CH2)CH3)3": {"fastest_at_400_°C": "Al(CH3CH(CH2)CH3)3 → AlH(CH3CH(CH2)CH3)2 + CH3C(CH2)CH3", "doubts": ["Some of these results are doubtful; see the notes after them."], "log10 of the calculated channels' forward rate per second at 200, 300 and 400 °C": {"ωB97M-V": [1.4, 3.6, 5.1], "PBE0-D3(BJ)": [2.2, 4.3, 5.7], "r²SCAN-D4": [3.6, 5.4, 6.4], "ωB97M(2)": [1.1, 3.3, 4.9], "CCSD(T)": [1.1, 3.3, 4.9]}, "notes_on_the_results": {"doubts": ["This molecule is one of the check's. At 140 °C and high pressure, ωB97M-V's rate for single molecules is 280 times too fast."]}}}}, "simulated_growth": {"about": "Simulated every 25 °C. Growth is the metal's atoms a nm² in the last cycle, and counts from 0.15. It's unlimited, as in chemical vapour deposition, if it's over 30 or if a dose of the precursor by itself still deposits over a quarter as much after 200 to 1,900 s of it, on the shared steps, which lack any traps or routes that this cycle's add. That deposit may then still be changing, by tenfold or more. What one reactant deposits otherwise is named at about that share, and etching is a net loss of the metal. Such rates assume an endless supply of gas. Self-limited growth needn't be saturated, since the cycle may clear the residues that stop a reactant by itself. A window is where growth is self-limited, the metal's share of the deposit is within 9 at.% of the film's, the precursor doesn't go on depositing with its residues, and no foreign solid is named. One is named only if it's favoured at the end of every dose (in unlimited growth, of the precursor's), among the elements and the incomplete set of compounds, nearly all binary, that were calculated. The face also has to hold over one atom a nm² of each of its foreign elements, even if only in whole ligands, so a solid may be favoured within a window too. Of several, the one that gains most for each of its atoms is named, though another may be more stable. All four functionals put every checked deposition from a halide, a carbonyl or RuO4 too far uphill, by about half of its enthalpy's mean size, so a lack of growth, or etching, may be false even where they agree.", "doubt": "The precursor's carbon has no sink in the model's main runs, so any that stays shuts the face, and limits the growth by assumption. A lack of deposition by the precursor alone, or a window's upper end, is therefore no sign that it's stable. In the other limit, if its carbon can also become graphite with no barrier, which may be too easy, the precursor alone first goes on depositing at 500 °C in rev-vdW-DF2. Only bare C atoms and chains become graphite, so any other fragments can jam the face, and delay that by over 100 K.", "rev-vdW-DF2": {"outcomes": {"50 °C": "no growth of ZrAl3, with solid AlN favoured; the co-reactant by itself, from the clean face, goes on depositing its own metal", "75 °C": "no growth of ZrAl3, with solid Al4C3 favoured; the co-reactant by itself, from the clean face, goes on depositing its own metal", "100 to 150 °C": "the cycles deposit an excess of the co-reactant's metal, with solid Al4C3 favoured; the co-reactant by itself, from the clean face, goes on depositing its own metal", "175 to 200 °C": "the cycles deposit an excess of the co-reactant's metal, with solid C favoured; the co-reactant by itself, from the clean face, goes on depositing its own metal", "225 °C": "the cycles deposit an excess of the co-reactant's metal, with solid Al4C3 favoured; the co-reactant by itself, from the clean face, goes on depositing its own metal", "250 to 375 °C": "the cycles deposit an excess of the co-reactant's metal, with solid AlN favoured; the co-reactant by itself, from the clean face, goes on depositing its own metal", "400 to 450 °C": "the cycles deposit an excess of the co-reactant's metal, with solid Al4C3 favoured; the co-reactant by itself, from the clean face, goes on depositing its own metal", "475 to 550 °C": "the cycles deposit an excess of the co-reactant's metal, off the film's composition, with solid Al4C3 favoured; the co-reactant by itself, from the clean face, goes on depositing its own metal", "575 to 650 °C": "the cycles deposit an excess of the co-reactant's metal, off the film's composition; the co-reactant by itself, from the clean face, goes on depositing its own metal"}, "°C": [100, 150, 200, 250, 300, 350, 400], "Zr in a cycle": [0, 0, 0, 0, 0, 0, 0], "Al in a cycle": [4.8, 88, 830, 4100, 18000, 58000, 920000], "Zr from the precursor alone, with no sink for its carbon": [0, 0, 0, 0, 0, 0, 0], "Zr from the precursor alone, if its residues can form solids, and its carbon graphite, with no barrier": [0, 0, 0, 0, 0, 0, 0], "atoms from Al(CH3CH(CH2)CH3)3 alone, in one dose after a long exposure of the clean face": [280, 6300, 72000, 530000, 2800000, 7500000, 7200000], "still_changing_in_the_last_cycle": "50 to 275 and 400 °C", "C left in broken ligands by its first dose": [0, 0, 0, 2.6, 4.4, 6.4, 7.5], "at_75_°C_where_the_cycles_give_no_growth": {"left_on_each_nm2": {"Al*": 9.3, "Zr(Cp)*": 2.8, "Al(CH3CH(CH2)CH3)*": 2.5, "H*": 1.9}}}, "r²SCAN+rVV10": {"outcomes": {"50 to 100 °C": "no growth of ZrAl3, with solid AlN favoured; the co-reactant by itself, from the clean face, goes on depositing its own metal", "125 to 275 °C": "the cycles deposit an excess of the co-reactant's metal, with solid Al4C3 favoured; the co-reactant by itself, from the clean face, goes on depositing its own metal", "300 to 425 °C": "the cycles deposit an excess of the co-reactant's metal, with solid AlN favoured; the co-reactant by itself, from the clean face, goes on depositing its own metal", "450 to 500 °C": "the cycles deposit an excess of the co-reactant's metal, with solid Al4C3 favoured; the co-reactant by itself, from the clean face, goes on depositing its own metal", "525 °C": "the cycles deposit an excess of the co-reactant's metal; the co-reactant by itself, from the clean face, goes on depositing its own metal", "550 to 625 °C": "the cycles deposit an excess of the co-reactant's metal, off the film's composition, with solid Al4C3 favoured; the co-reactant by itself, from the clean face, goes on depositing its own metal", "650 °C": "the cycles deposit an excess of the co-reactant's metal, off the film's composition; the co-reactant by itself, from the clean face, goes on depositing its own metal"}, "°C": [100, 150, 200, 250, 300, 350, 400], "Zr in a cycle": [0, 0, 0, 0, 0, 0, 0], "Al in a cycle": [0, 6.8, 83, 600, 2600, 10000, 34000], "Zr from the precursor alone, with no sink for its carbon": [0, 0, 0, 0, 0, 0, 0], "Zr from the precursor alone, if its residues can form solids, and its carbon graphite, with no barrier": [0, 0, 0, 0, 0, 0, 0], "atoms from Al(CH3CH(CH2)CH3)3 alone, in one dose after a long exposure of the clean face": [55, 1500, 21000, 180000, 1100000, 4700000, 7200000], "still_changing_in_the_last_cycle": "125 to 325 °C", "C left in broken ligands by its first dose": [0, 0, 0, 0, 2.3, 3.3, 5.9], "at_100_°C_where_the_cycles_give_no_growth": {"left_on_each_nm2": {"Al*": 4.1, "Zr(N(CH3)2)(Cp)*": 2.0, "Al(CH3CH(CH2)CH3)(N(CH3)2)*": 1.8, "Al(N(CH3)2)*": 0.18}}}, "optB88-vdW": {"outcomes": {"50 °C": "no growth of ZrAl3, with solid AlN favoured; the co-reactant by itself, from the clean face, goes on depositing its own metal", "75 to 100 °C": "no growth of ZrAl3, with solid Al4C3 favoured; the co-reactant by itself, from the clean face, goes on depositing its own metal", "125 to 175 °C": "the cycles deposit an excess of the co-reactant's metal, with solid Al4C3 favoured; the co-reactant by itself, from the clean face, goes on depositing its own metal", "200 °C": "the cycles deposit an excess of the co-reactant's metal, with solid C favoured; the co-reactant by itself, from the clean face, goes on depositing its own metal", "225 to 425 °C": "the cycles deposit an excess of the co-reactant's metal, with solid AlN favoured; the co-reactant by itself, from the clean face, goes on depositing its own metal", "450 °C": "the cycles deposit an excess of the co-reactant's metal, with solid Al4C3 favoured; the co-reactant by itself, from the clean face, goes on depositing its own metal", "475 to 550 °C": "the cycles deposit an excess of the co-reactant's metal, off the film's composition, with solid Al4C3 favoured; the co-reactant by itself, from the clean face, goes on depositing its own metal", "575 to 650 °C": "the cycles deposit an excess of the co-reactant's metal, off the film's composition; the co-reactant by itself, from the clean face, goes on depositing its own metal"}, "°C": [100, 150, 200, 250, 300, 350, 400], "Zr in a cycle": [0, 0, 0, 0, 0, 0, 0], "Al in a cycle": [0.38, 8.2, 91, 590, 3000, 11000, 68000], "Zr from the precursor alone, with no sink for its carbon": [0, 0, 0, 0, 0, 0, 0], "Zr from the precursor alone, if its residues can form solids, and its carbon graphite, with no barrier": [0, 0, 0, 0, 0, 0, 0], "atoms from Al(CH3CH(CH2)CH3)3 alone, in one dose after a long exposure of the clean face": [42, 1100, 15000, 120000, 720000, 3200000, 7200000], "still_changing_in_the_last_cycle": "75 to 200 and 250 °C", "C left in broken ligands by its first dose": [0, 0, 0.2, 1.9, 3.3, 4.9, 6.6], "at_100_°C_where_the_cycles_give_no_growth": {"left_on_each_nm2": {"Al*": 13, "Al(CH3CH(CH2)CH3)*": 3.1, "Zr(Cp)*": 2.8, "H*": 1.4}}}, "RPBE": {"outcomes": {"50 to 125 °C": "no growth of ZrAl3", "150 to 175 °C": "no growth of ZrAl3; the co-reactant by itself, from the clean face, goes on depositing its own metal", "200 to 650 °C": "the cycles deposit an excess of the co-reactant's metal; the co-reactant by itself, from the clean face, goes on depositing its own metal"}, "°C": [100, 150, 200, 250, 300, 350, 400], "Zr in a cycle": [0, 0, 0, 0, 0, 0, 0], "Al in a cycle": [0, 0.21, 2.8, 23, 140, 600, 2200], "Zr from the precursor alone, with no sink for its carbon": [0, 0, 0, 0, 0, 0, 0], "Zr from the precursor alone, if its residues can form solids, and its carbon graphite, with no barrier": [0, 0, 0, 0, 0, 0, 0], "atoms from Al(CH3CH(CH2)CH3)3 alone, in one dose after a long exposure of the clean face": [0, 0.21, 2.8, 23, 140, 600, 2200], "C left in broken ligands by its first dose": [0, 0, 0, 0, 0, 0, 0], "at_175_°C_where_the_cycles_give_no_growth": {"left_on_each_nm2": {"Al*": 12}}}, "rev-vdW-DF2, if every adsorbate crowds every other": {"50 °C": "no growth of ZrAl3; the co-reactant by itself, from the clean face, goes on depositing its own metal", "75 to 125 °C": "no growth of ZrAl3, with solid Al4C3 favoured; the co-reactant by itself, from the clean face, goes on depositing its own metal", "150 to 250 °C": "the cycles deposit an excess of the co-reactant's metal, with solid Al4C3 favoured; the co-reactant by itself, from the clean face, goes on depositing its own metal", "275 to 300 °C": "the cycles deposit an excess of the co-reactant's metal, with solid AlN favoured; the co-reactant by itself, from the clean face, goes on depositing its own metal", "325 °C": "the cycles deposit an excess of the co-reactant's metal, with solid Al4C3 favoured; the co-reactant by itself, from the clean face, goes on depositing its own metal", "350 to 375 °C": "the cycles deposit an excess of the co-reactant's metal, with solid AlN favoured; the co-reactant by itself, from the clean face, goes on depositing its own metal", "400 to 475 °C": "the cycles deposit an excess of the co-reactant's metal; the co-reactant by itself, from the clean face, goes on depositing its own metal", "500 °C": "unlimited growth, off the film's composition, with solid C favoured; the co-reactant by itself, from the clean face, goes on depositing its own metal", "525 to 550 °C": "unlimited growth, off the film's composition, with solid C favoured; the co-reactant by itself, from the clean face, goes on depositing its own metal; the precursor by itself deposits more if its residues can form ZrC", "575 to 650 °C": "unlimited growth, off the film's composition, with solid C favoured; the co-reactant by itself, from the clean face, goes on depositing its own metal"}}, "one_simulated_cycle": {"about": "Cycle 100 of rev-vdW-DF2's simulation at 400 °C, on each nm². Only the largest amounts are given.", "doses": [{"dose": "Zr(N(CH3)2)3Cp", "gases_given_off_less_taken_up": {"H2(g)": 0.14, "CH3NCH2(g)": 0.014}, "left_after_its_purge": {"Al*": 10, "Zr(cyclo[CCHCHCHCH])*": 1.8, "N*": 0.88, "Zr(Cp)*": 0.62}, "change_in_solids": {"Al(s)": 0.056}}, {"dose": "Al(CH3CH(CH2)CH3)3", "gases_given_off_less_taken_up": {"CH3C(CH2)CH3(g)": 2800000, "H2(g)": 1400000, "Al(CH3CH(CH2)CH3)3(g)": -920000, "CH3CH(CH3)CH3(g)": 460, "CH3CCH(g)": 0.0091}, "left_after_its_purge": {"Al*": 10, "Zr(cyclo[CCHCHCHCH])*": 1.6, "N*": 0.87, "Zr(Cp)*": 0.87}, "change_in_solids": {"Al(s)": 920000}}], "atoms_still_piling_up_in_each_cycle": {"C": 0.006, "H": 0.0054}}, "simulated_window_up_to_400_°C": {"rev-vdW-DF2": "none", "r²SCAN+rVV10": "none", "optB88-vdW": "none", "RPBE": "none", "agreement": "No functional has one.", "rev-vdW-DF2, if every adsorbate crowds every other": "none"}}